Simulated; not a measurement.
{"formula": "BaAg2SnTeS3", "space_group": "P1", "property": "band gap under pressure", "method": {"name": "r²SCAN+rVV10, from cells of slightly less and more volume with the shape and atoms relaxed, at 0 K", "program": "dft", "known_error": "In our tests of r²SCAN on nine mostly stiff crystals without moments, the gap's dE/d ln V was on average 1.0 eV from the measured one and its dE/dP 7 meV per GPa, though a soft crystal's error per GPa can be many times that."}, "notes": ["The slopes leave out spin–orbit coupling, which can change them.", "The remaining notes are on the crystal's structure and ground state.", "r²SCAN+rVV10 puts Cu's and Ag's filled d levels too high, so such a compound's gap is typically 0.6 to 1.1 eV too narrow, and can close."], "caution": "Some of these results are doubtful; see the notes after them.", "structure": {"cell": {"a": 6.389, "b": 6.461, "c": 6.669, "alpha": 112.55, "beta": 114.4, "gamma": 99.25}, "sites": [["Ag", "1a", 0, 0, 0], ["Ag", "1a", 0.3959, 0.3337, 0.018], ["Ba", "1a", 0.2113, 0.6538, 0.5408], ["Sn", "1a", 0.661, 0.1116, 0.4729], ["Te", "1a", 0.0372, 0.5102, 0.9189], ["S", "1a", 0.2908, 0.143, 0.4709], ["S", "1a", 0.6545, 0.1035, 0.1055], ["S", "1a", 0.7195, 0.7677, 0.5132]], "relaxed_in": "r²SCAN+rVV10", "starting_structure": "a calculated one from the Open Quantum Materials Database"}, "values": {"gap_slope_with_pressure_meV_per_GPa": -48.5, "gap_slope_with_log_volume_eV": 1.45, "least_direct_gap_slope_with_log_volume_eV": null, "hydrostatic_bulk_modulus_GPa": 29.9}, "ground_state": {"method": "r²SCAN+rVV10", "program": "dft", "energy_above_hull_meV_per_atom": 56, "band_gap_eV": 0.79, "band_gap_with_spin_orbit_eV": 0.78, "magnetic_order": "none"}, "notes_on_the_results": {"notes": ["With 2% less and more volume (steps of 0.02 in ln V), and the shape and atoms relaxed, the pressure changes by +0.62 and −0.57 GPa, which is a bulk modulus of 29.9 GPa. Each 1% of volume changes a by 0.42%, b by 0.32% and c by 0.35%, and the angles too.", "The r²SCAN+rVV10 gap changes by −27 meV when squeezed and by +31 meV when stretched, so dE/d ln V is 1.45 eV and dE/dP is −48.5 meV per GPa.", "The least direct gap changes by −33 meV when squeezed and by +43 meV when stretched. Those make no single slope. The squeezed side alone gives a dE/d ln V of 1.65 eV and the stretched side 2.15, and neither counts as a result."]}, "run_times": {"this_property": ["r²SCAN+rVV10 relaxation in a fixed cell, 11 runs (8 atoms, 180 k-points): from 17 s (5 steps) to 51 s (6 steps) on 16 vCPUs (AMD EPYC), summing to 6.2 min.", "r²SCAN+rVV10 single point with band energies, 3 runs (8 atoms, 5×5×5 k-mesh, bands at 96 k-points): 14 to 15 s each on 16 vCPUs (AMD EPYC), summing to 44 s.", "Together these used 1.8 vCPU-hours."]}}